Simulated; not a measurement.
{"formula": "Rb2Ba2NpO6", "space_group": "C2/m", "property": "magnetic ordering temperature, exchange couplings and magnons", "method": {"name": "r²SCAN+U (U = 1 eV on Np) fit to collinear orders' energies, with a classical Monte Carlo", "program": "The DFT code and UppASD 6.0.2", "known_error": "Our tests had too few crystals with such spins to give its error."}, "notes": ["These values belong to the calculated collinear order, which may well not be the real one, and another order would have others.", "The couplings are from the energies of collinear orders, with the relaxed crystal held. 10 runs were made, in cells of up to 22 atoms. The k-meshes have 18 to 24 points.", "The Curie–Weiss temperature is much rougher than an ordering temperature, and can have the wrong sign where couplings compete.", "With the same couplings, quantum spins S would have mean-field and Curie–Weiss temperatures (S + 1)/S times as large as these classical ones.", "With a U the couplings and magnons may still be too strong. Classical spins order too low, which can hide that in the temperature.", "The remaining notes are on the crystal's structure and ground state.", "The ground state's moments on neptunium are the spins alone, without the orbital moments that spin–orbit coupling brings. The real moments on neptunium, and their order, may be quite different, or they may vanish.", "With spin–orbit coupling a gap in r²SCAN+U is usually too narrow, so it needn't be nearer the real one than the gap without.", "r²SCAN+U can choose the wrong magnetic order, or give one to a crystal that really has none."], "caution": "The crystal's structure or ground state is in some doubt; see the notes after the results.", "values": {"curie_temperature_K": null}, "structure": {"cell": {"a": 6.685, "b": 11.103, "c": 6.847, "beta": 106.63}, "sites": [["Rb", "4g", 0, 0.1641, 0], ["Ba", "4h", 0, 0.3383, 0.5], ["Np", "2c", 0, 0, 0.5], ["O", "4i", 0.1998, 0, 0.3178], ["O", "8j", 0.1823, 0.1388, 0.6691]], "relaxed_in": "r²SCAN+U (U = 1 eV on Np)", "starting_structure": "a calculated one from the Alexandria database"}, "ground_state": {"method": "r²SCAN+U", "program": "dft", "energy_above_hull_meV_per_atom": 21, "magnetic_order": "ferromagnetic", "kind_of_order_is_decided_in_this_method": false}, "notes_on_the_results": {"notes": ["Because of the f moments of Np, none of the figures below is given as a value.", "They are fitted to E = −Σ J e·e over pairs of unit vectors, so a positive J favours parallel spins. There are 5 couplings, out to 8.7 Å, which take in those of longer bonds. They have as many terms as there are energies, so nothing tests the fit. The spins are Np 1.0 μB, by the orders' net moments. Spin–orbit coupling is left out, and the functional describes the f moments of Np badly, so what follows may be far from the truth.", "The chief couplings in meV, each with the first atom's number of such neighbours: Np–Np +0.01 (4 at 6.48 Å), +0.01 (2 at 6.68 Å), 0.00 (2 at 6.85 Å), 0.00 (2 at 8.09 Å), 0.00 (4 at 8.70 Å).", "All of one atom's couplings add up to: Np +0.07 meV.", "In the model this order is stable against every small turn, so no spiral, canting or other order lies lower.", "In a classical Monte Carlo (UppASD) it orders at 0.17 K, against 0.28 K in mean field. The Curie–Weiss temperature is +0.28 K for these classical spins.", "Magnons, by UppASD's linear spin-wave theory without anisotropy: their band is 0.26 meV wide, and the stiffness D of ħω = Dq² is 0.56 meV Å², the geometric mean of three principal values that run from 0.09 to 1.7. That is an exchange stiffness A of 0.00 pJ/m.", "The remaining notes are on the crystal's structure and ground state.", "The magnetic order is undecided, since the lowest states are too close to rank with confidence.", "The gap depends on the order: in r²SCAN+U and on the same k-points, another state, with opposed spins and no net moment, has a gap that is 0.06 eV wider."]}, "run_times": {"this_property": ["r²SCAN+U single point, 8 runs (22 atoms, spin-polarised): from 8 s (24 k-points) to 43 s (18 k-points) on 16 vCPUs, summing to 3.0 min.", "r²SCAN+U single point, 2 runs (22 atoms, 18 k-points, spin-polarised): 64 to 67 s each on 4 vCPUs (Intel Xeon).", "UppASD, classical Heisenberg Monte Carlo temperature scan with the model's ground state and spin waves (1 spin and 7 couplings per cell, supercells of some thousands of spins): 27 s on 16 vCPUs (AMD EPYC).", "Together these used 64 vCPU-minutes."]}}